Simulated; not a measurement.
{"formula": "Mn3Ni3Sn2", "space_group": "R3m", "property": "relaxed structure and formation energy", "method": {"name": "r²SCAN", "program": "dft", "known_error": "On magnetic metals in our tests, it missed measured formation enthalpies by 0.08 eV per atom and volumes by 2% on average. Its competing phases and elements may have used any of our builds. Put on one zero, their energies agreed within 0.13 meV per atom in nine of ten, but about one magnetic run in fifty ended in another state."}, "notes": ["A learned potential took the relaxation's first steps, and DFT finished it. No distortion of lower symmetry was looked for, except any that an order of spins or orbitals brings, so the crystal may be unstable against one.", "The values with spin–orbit coupling rest on a further run, with no atom moved and the spins started along c. All the others leave it out.", "The hull is built from a list of measured and predicted phases of these elements, in the same method. Most of those were relaxed by a learned potential and then loosely by DFT, which in a few left the potential's cell as it was.", "In our tests the cohesive energies of 22 transition metals missed by 0.4 eV per atom on average, and a compound carries its elements' errors in proportion.", "The states at the Fermi level are averaged over about 0.1 eV.", "A label such as Mn1 counts that element's sites, in the structure's order.", "Our list of phases has no other structure of this formula, so none was compared.", "The relaxed crystal is itself among the listed phases, one from the Materials Project.", "r²SCAN puts grey tin, the reference for Sn, about 0.1 eV per atom too far below white tin, the metal (against the real difference in Mehl et al., arXiv:2010.07168). So a metal's formation energy can be about 0.1 eV too high for each Sn atom, as our fit to measured intermetallics also finds, with a wide scatter. That changes its energy above the hull only where elemental Sn is a competing phase.", "r²SCAN can give a metal moments that are too large, or that the real one lacks, and can choose the wrong order.", "r²SCAN's large moments on Mn made several metals' volumes over 5% too large in our tests."], "structure": {"cell": {"a": 4.32, "c": 21.105}, "sites": [["Mn", "3a", 0, 0, 0], ["Mn", "3a", 0, 0, 0.1299], ["Mn", "3a", 0, 0, 0.5059], ["Ni", "3a", 0, 0, 0.383], ["Ni", "3a", 0, 0, 0.624], ["Ni", "3a", 0, 0, 0.8745], ["Sn", "3a", 0, 0, 0.2579], ["Sn", "3a", 0, 0, 0.7474]], "relaxed_in": "r²SCAN", "before_relaxation": {"source": "a calculated one from the Alexandria database", "space_group": "R3m", "cell": {"a": 4.32, "c": 21.079}, "sites": [["Mn", "3a", 0, 0, 0], ["Mn", "3a", 0, 0, 0.1278], ["Mn", "3a", 0, 0, 0.5024], ["Ni", "3a", 0, 0, 0.3804], ["Ni", "3a", 0, 0, 0.6227], ["Ni", "3a", 0, 0, 0.8731], ["Sn", "3a", 0, 0, 0.255], ["Sn", "3a", 0, 0, 0.7468]]}}, "values": {"formation_energy_eV_per_atom": -0.178, "energy_above_hull_meV_per_atom": 45, "cohesive_energy_eV_per_atom": 3.95, "band_gap_eV": 0.0, "states_at_fermi_level_per_eV_per_atom": 0.46, "unenhanced_sommerfeld_coefficient_mJ_per_K2_per_mol_of_atoms": 1.08, "density_g_per_cm3": 8.44, "volume_Å3_per_atom": 14.22, "magnetic_order": "antiferromagnetic", "kind_of_order_is_decided_in_this_method": true, "net_moment_μB_per_formula_unit": 0.0, "formation_energy_with_spin_orbit_eV_per_atom": -0.176, "band_gap_with_spin_orbit_eV": 0.0, "states_at_fermi_level_with_spin_orbit_per_eV_per_atom": 0.46, "dimensions_of_bonding": 3, "is_polar": true, "nearest_neighbours_Å": {"Mn–Ni": 2.49, "Ni–Sn": 2.58, "Mn–Mn": 2.65}, "neighbours": {"Mn1": "7 Ni (4 at 2.65 and 3 at 2.71 Å), 1 Mn at 2.74 Å and 6 Sn (3 at 2.96 and 3 at 3.02 Å)", "Mn2": "4 Mn (3 at 2.65 and 1 at 2.74 Å), 4 Sn at 2.70 Å and 6 Ni (3 at 2.99 and 3 at 3.02 Å)", "Mn3": "5 Ni (1 at 2.49, 1 at 2.59 and 3 at 2.60 Å), 3 Mn at 2.65 Å and 6 Sn (3 at 3.08 and 3 at 3.16 Å)", "Ni1": "4 Sn (3 at 2.58 and 1 at 2.64 Å) and 7 Mn (1 at 2.59, 3 at 2.71 and 3 at 3.02 Å)", "Ni2": "4 Mn (1 at 2.49 and 3 at 2.65 Å), 4 Sn (3 at 2.59 and 1 at 2.60 Å) and 3 Ni at 3.05 Å", "Ni3": "7 Mn (3 at 2.60, 1 at 2.65 and 3 at 2.99 Å), 4 Sn (1 at 2.68 and 3 at 2.71 Å) and 3 Ni at 3.05 Å", "Sn1": "7 Ni (3 at 2.59, 1 at 2.64 and 3 at 2.71 Å) and 7 Mn (1 at 2.70, 3 at 2.96 and 3 at 3.08 Å)", "Sn2": "5 Ni (3 at 2.58, 1 at 2.60 and 1 at 2.68 Å) and 6 Mn (3 at 2.70 and 3 at 3.02 Å)"}, "lowest_mixture_of_other_formulas": [{"formula": "MnNiSn", "space_group": "F-43m", "share_of_atoms": 0.75, "formation_energy_eV_per_atom": -0.2, "structure_is_from": "our own calculations"}, {"formula": "MnNi", "space_group": "Pm-3m", "share_of_atoms": 0.25, "formation_energy_eV_per_atom": -0.292, "structure_is_from": "the Materials Project"}], "energy_above_that_mixture_meV_per_atom": 45}, "measured": ["Measured on Ni1.5Mn1.5Sn (alloy, Fm-3m): saturation moment per atom 1 μB (3 K, SQUID M(H) extrapolated from 7 T to zero field)."], "notes_on_the_results": {"notes": ["The formation energy is relative to antiferromagnetic δ-Mn (lower in r²SCAN than its usual form), ferromagnetic fcc Ni and grey Sn."]}, "run_times": {"relaxation_and_ground_state": ["The learned potential PET-OMat, first guess at the structure, which DFT may not use (8 atoms): 7 s on 4 vCPUs (AMD EPYC).", "r²SCAN single point, 7 runs (8 atoms, spin-polarised): from 9 s (108 k-points) to 22 s (500 k-points, light settings) on 4 vCPUs (AMD EPYC), summing to 2.0 min.", "r²SCAN single point, 15 runs (spin-polarised): from 7 s (16 atoms, 256 k-points, light settings) to 38 s (16 atoms, 432 k-points) on 16 vCPUs (AMD EPYC), summing to 4.9 min.", "r²SCAN relaxation, 4 runs (spin-polarised): from 11 s (8 atoms, 392 k-points, 6 steps) to 43 s (16 atoms, 160 k-points, 7 steps) on 16 vCPUs (AMD EPYC), summing to 90 s.", "r²SCAN single point with band energies (16 atoms, 432 k-points, bands at 111 k-points, spin-polarised): 31 s on 16 vCPUs (AMD EPYC).", "r²SCAN single point with density of states (16 atoms, 100 k-points, 800-point k-mesh for the density of states, spin-polarised): 23 s on 16 vCPUs (AMD EPYC).", "r²SCAN+SOC single point with density of states (16 atoms, 100 k-points, 800-point k-mesh for the density of states): 44 s on 16 vCPUs (AMD EPYC).", "Together these used 2.3 vCPU-hours."]}}